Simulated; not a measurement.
{"step": "CHC(O)CCO* → CHC(C)O* + CO*", "face": "Ir(100)", "about": "Part of a network of reactions for the thermal atomic layer deposition of Ir on itself. The slab was cut from the crystal at rev-vdW-DF2's lattice (a = 3.859 Å), and is 7.7 Å thick, with its lowest 60% of atoms held. In rev-vdW-DF2 its surface energy is 22% above that of the lowest face that was tried, (111). In rev-vdW-DF2's tests of this slab with Cl, CO and an adatom, a finer k-mesh than the energies' moved an energy of adsorption by up to 0.009 eV (0.5%), a wider cell (where the site was the same) by 0.02 eV (0.9%), and more held layers by 0.06 eV (3.3%), where the percentages are of those energies' mean size. This face is as it was cut. A real clean Ir(100) takes on a denser, nearly hexagonal top layer, which many adsorbates undo, and which wasn't calculated.", "method": "Plane-wave PAW DFT in our DFT code. rev-vdW-DF2 made the structures and vibrations, from starts that learned potentials proposed, and r²SCAN+rVV10, optB88-vdW and RPBE are single points on those structures. optB88-vdW is close kin to rev-vdW-DF2, so their agreement shows little, and RPBE has no dispersion, so it binds large fragments too weakly. A star marks what is adsorbed. Each fragment is alone in its cell on a clean face, where a film that grows is crowded and rough. Energies are electronic, with no zero-point energy unless they say so. The slab is Ir80, with its lowest 48 atoms held, in a cell of 1.19 nm² by 25 Å, with a dipole correction. Its k-mesh is 2×2 shifted for structures and 3×3 shifted for energies, which are extrapolated from a Gaussian smearing of 0.2 eV. Each energy had a search for lower electronic states. rev-vdW-DF2's also tested for a magnet, and the other methods have spin only where it found one. Wavenumbers are with the slab held still, so by the reduced mass the stretch of a bond to one of its atoms is too low, by up to about half where that atom is much the lighter. Reactants and products are each at their lowest found, and apart, from runs that aren't among those timed here. Atoms count as bonded within 1.22 times the sum of their covalent radii plus 0.1 Å, and hollows of different stacking aren't told apart.", "search": "The learned potential PET-MAD began 18 scans and 40 guesses with the bonds half made, and refined the lowest, which it also tried at 24 other places. Another learned potential climbed from 32 copies of the lowest tops. DFT tried 3 of the lowest paths, and a lower one may exist. Moves between sites and conformers are taken to be faster than the step. One calculator jumped between all these structures, which is the likely cause of any warning on its trajectory's energy.", "known_errors": ["Against 15 barriers of small molecules on Ru, Rh, Ir and NiAl, derived from measurements (three are those of functionals that match molecular beams, one of them RPBE), the mean absolute error was 0.41 eV (46% of the mean size) in rev-vdW-DF2, 0.50 (55%) in r²SCAN+rVV10, 0.35 (39%) in optB88-vdW and 0.16 (18%) in RPBE. On average rev-vdW-DF2 put the 7 from the gas 0.56 eV (77%) too low, the 5 splittings on the surface 0.29 eV (31%) too low and the 3 recombinations 0.28 eV (22%) too high. In rev-vdW-DF2, 29 differences between them of over 0.2 eV (0.87 on average) were 58% off, and 86% had the right sign. So rev-vdW-DF2 missed our pass mark (0.2 eV and 25%, with differences under 50% off and 85% right in sign). RPBE met it. Trends between faces are barely tested. No measured case had a halogen, a precursor or a large ligand, or was on Mo or a silicide.", "A random 162 steps were searched again on PET-MAD alone, about three times as hard and from another seed. In rev-vdW-DF2 its top was over 0.1 eV lower (about 14% of a typical barrier) in 24, and that much higher in 11. Only 10 of the lower ones were converged saddles that lead to the products, and those were at most 0.5 eV lower.", "As a test of the program alone, VASP made r²SCAN+rVV10 single points on the same structures for 1099 steps of smaller fragments without spin. Its barriers differed from our DFT code's by a mean 0.004 eV (0.6% of their mean size), and by at most 0.03."], "outcome": "The top is a saddle that was converged on DFT's forces, with a negative curvature along its mode. DFT relaxations from its two sides gave the structures before and after it. Those could stop at 0.05 eV/Å, so either may be a shelf and no true minimum.", "top_above_the_reactants_eV": {"rev-vdW-DF2": 0.41, "r²SCAN+rVV10": 0.37, "optB88-vdW": 0.41, "RPBE": 0.41, "range": "0.04 eV, 10% of their mean size (0.04 eV without RPBE)"}, "reaction_energy_eV": {"rev-vdW-DF2": -0.79, "r²SCAN+rVV10": -0.94, "optB88-vdW": -0.84, "RPBE": -0.95, "range": "0.16 eV, 18% of their mean size (0.15 eV without RPBE)", "signs": "agree"}, "rates": {"about": "By transition-state theory, at kT/h over the highest in free energy of the top and the two sides, with no tunnelling, diffusion or count of equivalent paths. Where two fragments meet, a constant is per site, and is to be multiplied by both coverages. The adsorbate's atoms vibrate harmonically on a rigid slab, with imaginary modes and those under 50 cm⁻¹ raised to that, which understates the entropy of what is loosely bound.", "°C": [200, 300, 400], "forward": {"rev-vdW-DF2_zero_point_change_to_the_top_eV": -0.05, "rev-vdW-DF2_prefactor_over_the_top_at_300_°C_per_s": "1.0e+13", "log10_rate_constant_per_s": {"rev-vdW-DF2": [9.1, 9.9, 10.4], "r²SCAN+rVV10": [9.5, 10.2, 10.7], "optB88-vdW": [9.2, 9.9, 10.4], "RPBE": [9.1, 9.8, 10.4], "range": [0.4, 0.4, 0.3], "range_without_RPBE": [0.4, 0.3, 0.3]}}, "backward": {"rev-vdW-DF2_zero_point_change_to_the_top_eV": -0.04, "rev-vdW-DF2_prefactor_over_the_top_at_300_°C_per_s": "2.5e+12", "log10_rate_constant_per_s": {"rev-vdW-DF2": [0.0, 2.2, 3.8], "r²SCAN+rVV10": [-1.2, 1.2, 2.8], "optB88-vdW": [-0.5, 1.8, 3.4], "RPBE": [-1.8, 0.7, 2.5], "range": [1.8, 1.5, 1.3], "range_without_RPBE": [1.2, 1.0, 1.0]}}}, "in_rev-vdW-DF2": {"apart": {"CHC(O)CCO*": "C to 2 Ir (×2); C to 1 Ir", "CHC(C)O*": "C to 2 Ir (×2)", "CO*": "C to 1 Ir"}, "along_the_path": {"before": {"eV_against_the_top_on_the_structures_mesh": -0.4, "parting_C5–C6_Å": 1.48, "bonded": "C to 2 Ir (×2); C to 1 Ir"}, "top": {"eV_against_the_top_on_the_structures_mesh": 0.0, "parting_C5–C6_Å": 1.88, "bonded": "C to 2 Ir (×2); C to 1 Ir"}, "after": {"eV_against_the_top_on_the_structures_mesh": -1.19, "parting_C5–C6_Å": 3.5, "bonded": "C to 2 Ir (×2); C to 1 Ir"}}, "at_the_top": {"bonds_to_the_slab_Å": {"C1–Ir(s)": [2.09, 2.1], "C5–Ir(s)": [1.95, 1.99], "C6–Ir(s)": [2.04]}, "own_bonds_Å": {"C1–H2": 1.1, "C1–C3": 1.52, "C3–O4": 1.21, "C3–C5": 1.51, "C5–C6": 1.88, "C6–O7": 1.18}, "bader_charge_e": -0.71, "bader_charges_e": {"C1": -0.28, "H2": 0.08, "C3": 1.01, "O4": -1.03, "C5": -0.34, "C6": 0.87, "O7": -1.02}, "work_function_eV": {"clean": 5.81, "with_it": 6.33}, "d_band_centre_of_the_bonded_atoms_when_clean_eV": -2.02, "largest_move_of_a_slab_atom_Å": 0.14, "wavenumbers_cm-1": "527i 54 67 151 205 292 338 345 387 401 497 610 679 692 809 871 944 1130 1657 1762 2982", "structure_Å": "C1 0.00 0.00 1.65; H2 0.01 -0.81 2.39; C3 -0.05 1.34 2.37; O4 -0.11 1.44 3.57; C5 -0.01 2.49 1.39; C6 -0.71 4.19 1.77; O7 -0.79 4.39 2.94; Ir(s) 1.36 -0.24 0.08; Ir(s) -1.35 -0.26 0.07; Ir(s) 1.44 2.52 0.08; Ir(s) -1.49 2.46 0.05; Ir(s) -1.32 5.17 0.09"}}, "run_times": ["a search for a fragment's poses with the learned potential PET-MAD (87 atoms): 785 s on 16 vCPUs (Intel Xeon).", "a search for a step's saddles with the learned potential PET-MAD (87 atoms): 587 s on 16 vCPUs (AMD EPYC).", "rev-vdW-DF2 search for a saddle and its ends in our DFT code, with the learned potential PET-MAD choosing the steps (87 atoms): 1,250 s on 16 vCPUs (AMD EPYC).", "rev-vdW-DF2 relaxation of a slab in our DFT code (80 atoms): 58 s on 16 vCPUs (Intel Xeon).", "rev-vdW-DF2 single point on a slab in our DFT code, with a search for lower electronic states, 3 runs (80 to 87 atoms): 29 to 641 s each on 16 vCPUs (AMD EPYC).", "r²SCAN+rVV10 single point on a slab in our DFT code, with a search for lower electronic states, 2 runs (80 to 87 atoms): 193 to 447 s each on 16 vCPUs (AMD EPYC).", "optB88-vdW single point on a slab in our DFT code, with a search for lower electronic states, 2 runs (80 to 87 atoms): 49 to 78 s each on 16 vCPUs (AMD EPYC).", "RPBE single point on a slab in our DFT code, with a search for lower electronic states, 2 runs (80 to 87 atoms): 56 to 126 s each on 16 vCPUs (AMD EPYC, Intel Xeon).", "searches for saddles and their ends with a learned potential, and not DFT (87 atoms): 15 s on one shared H100.", "rev-vdW-DF2 force constants of an adsorbate by finite differences in our DFT code, 2 runs (87 atoms): 462 to 770 s each on 16 vCPUs (AMD EPYC)."]}